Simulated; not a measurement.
{"formula": "Nb14WFe", "space_group": "Cmmm", "property": "electric field gradients and quadrupole couplings", "method": {"name": "r²SCAN", "program": "dft", "known_error": "In our tests on 74 crystals, none a known magnet or with a U, 83 quadrupole couplings lay typically 10% from the measured ones, but small ones can be far off, and in four salts with nearly degenerate d orbitals Fe's Mössbauer splittings were mostly 1.6 to 3 times too large."}, "notes": ["The gradients are for atoms at rest. Vzz is the tensor's principal value of largest size. A coupling is the size of eQVzz/h, for the isotope's tabulated quadrupole moment Q (Stone, IAEA, INDC(NDS)-0833, 2021). A site's number counts its element's sites in the structure's order.", "Spin–orbit coupling is left out, which can move the gradients at and beside W. In our tests it moved some heavy elements' by next to nothing, and Bi's in Bi₂Se₃ by over half.", "We haven't compared a gradient at W with measurement, so the known error doesn't cover it.", "The gradients are those of the magnetic state, whose order, uneven filling of the orbitals or slight distortion can give a site a gradient or an asymmetry that the structure's symmetry forbids. Where it makes a site's atoms differ, the largest is given. An NQR line leaves out the hyperfine field of that order, which would split it.", "The remaining notes are on the crystal's structure and ground state.", "r²SCAN puts the magnetic metals Cr, Fe and Co too low in energy beside many of their compounds, so one that has been made can seem unstable, most of all where that element is among its competing phases.", "r²SCAN can give a metal moments that are too large, or that the real one lacks, and can choose the wrong order."], "caution": "Some of these results are doubtful; see the notes after them.", "values": {"sites": {"Nb1": {"Vzz_1e21_V_per_m2": -2.24, "asymmetry": 0.49, "Vzz_axis": "along c", "isotope": "93Nb", "quadrupole_coupling_size_MHz": 17.3, "highest_NQR_line_MHz": 2.83}, "Nb2": {"Vzz_1e21_V_per_m2": -1.58, "asymmetry": 0.43, "Vzz_axis": "along c", "isotope": "93Nb", "quadrupole_coupling_size_MHz": 12.2, "highest_NQR_line_MHz": 2.0}, "Nb3": {"Vzz_1e21_V_per_m2": 2.37, "asymmetry": 0.03, "Vzz_axis": "at 25° to its shortest bond (to Nb)", "isotope": "93Nb", "quadrupole_coupling_size_MHz": 18.3, "highest_NQR_line_MHz": 3.06}, "Nb4": {"Vzz_1e21_V_per_m2": -4.21, "asymmetry": 0.47, "Vzz_axis": "towards a neighbouring W", "isotope": "93Nb", "quadrupole_coupling_size_MHz": 32.6, "highest_NQR_line_MHz": 5.33}, "Nb5": {"Vzz_1e21_V_per_m2": 3.33, "asymmetry": 0.2, "Vzz_axis": "at 51° to its shortest bond (to Nb)", "isotope": "93Nb", "quadrupole_coupling_size_MHz": 25.7, "highest_NQR_line_MHz": 4.27}, "Nb6": {"Vzz_1e21_V_per_m2": -2.1, "asymmetry": 0.48, "Vzz_axis": "along its bonds to Nb and W", "isotope": "93Nb", "quadrupole_coupling_size_MHz": 16.3, "highest_NQR_line_MHz": 2.66}, "W": {"Vzz_1e21_V_per_m2": 15.7, "asymmetry": 0.44}, "Fe": {"Vzz_1e21_V_per_m2": null}}}, "structure": {"cell": {"a": 6.538, "b": 9.219, "c": 9.276}, "sites": [["Nb", "2a", 0, 0, 0], ["Nb", "2b", 0.5, 0, 0], ["Nb", "4e", 0.25, 0.25, 0], ["Nb", "4f", 0.25, 0.25, 0.5], ["Nb", "8n", 0, 0.25, 0.2514], ["Nb", "8o", 0.25, 0, 0.2617], ["W", "2c", 0.5, 0, 0.5], ["Fe", "2d", 0, 0, 0.5]], "relaxed_in": "r²SCAN", "starting_structure": "a guess, made by putting other elements into a known structure and scaling its cell"}, "ground_state": {"method": "r²SCAN", "program": "dft", "energy_above_hull_meV_per_atom": 31, "magnetic_order": "antiferromagnetic"}, "notes_on_the_results": {"notes": ["In 10²¹ V/m², Vzz comes out as +0.36 (asymmetry 0.79) at Fe. That isn't given as a value, since it changes much with the k-points.", "At Nb1, a coarser mesh of k-points changes the gradient by 13%.", "At Nb2, a coarser mesh of k-points changes the gradient by 8%.", "At Nb3, a coarser mesh of k-points changes the gradient by 10%.", "At Nb4, a coarser mesh of k-points changes the gradient by 6%.", "At Nb5, a coarser mesh of k-points changes the gradient by 9%.", "At Nb6, a coarser mesh of k-points changes the gradient by 8%.", "By Löwdin's projections, Nb3's d orbitals hold 4.40 electrons, and dxy + dx²−y² − (dxz + dyz)/2 − dz² is −0.01, with z along the axis of Vzz; Nb4's d orbitals hold 4.32 electrons, and dxy + dx²−y² − (dxz + dyz)/2 − dz² is +0.02, with z along the axis of Vzz; Nb5's d orbitals hold 4.39 electrons, and dxy + dx²−y² − (dxz + dyz)/2 − dz² is 0.00, with z along the axis of Vzz. These counts move charge from anions to cations, so they compare only between sites with like neighbours, and to about 0.03 electron. A positive imbalance makes Vzz more positive, but uneven p orbitals, which aren't counted, often outweigh it.", "At W, a coarser mesh of k-points may change the gradient by up to a quarter, or by 0.04 × 10²¹ V/m² where it is small."]}, "run_times": {"this_property": ["r²SCAN single point with electric field gradients, 2 runs (32 atoms, spin-polarised): 45 s (120 k-points) and 54 s (200 k-points) on 16 vCPUs (AMD EPYC).", "r²SCAN single point (32 atoms, 384 k-points, spin-polarised): 3.0 min on 16 vCPUs (AMD EPYC).", "Together these used 74 vCPU-minutes."]}}